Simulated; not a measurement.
{"formula": "Cs3RbHg2Sn2", "space_group": "Pm", "property": "band gap", "method": {"name": "HSE06, without phonons or spin–orbit coupling, but for the values that name the coupling", "program": "dft", "known_error": "In our tests on 27 semiconductors to which it gave under 1 eV, HSE06 missed the measured gap by 0.2 eV on average."}, "notes": ["The change that spin–orbit coupling makes to the gap is from HSE06 made self-consistent with it."], "structure": {"cell": {"a": 7.118, "b": 7.194, "c": 7.52, "beta": 109.12}, "sites": [["Cs", "1a", 0, 0, 0], ["Cs", "1a", 0.3471, 0, 0.6791], ["Cs", "1b", 0.0462, 0.5, 0.3326], ["Rb", "1b", 0.7092, 0.5, 0.6598], ["Hg", "2c", 0.5207, 0.2496, 0.1736], ["Sn", "1a", 0.7637, 0, 0.4249], ["Sn", "1b", 0.2962, 0.5, 0.909]], "relaxed_in": "r²SCAN", "starting_structure": "a calculated one from the Open Quantum Materials Database"}, "values": {"band_gap_eV": 0.71, "gap_type": "direct", "valence_top_at": "Γ", "conduction_bottom_at": "Γ", "least_direct_gap_eV": 0.71, "band_gap_with_spin_orbit_eV": 0.69, "least_direct_gap_with_spin_orbit_eV": 0.69}, "ground_state": {"method": "r²SCAN", "program": "dft", "energy_above_hull_meV_per_atom": 1, "band_gap_eV": 0.55, "band_gap_with_spin_orbit_eV": 0.53, "magnetic_order": "none"}, "run_times": {"this_property": ["HSE06 single point with band energies (8 atoms, 40 k-points, bands at 5 k-points): 42 s on 16 vCPUs (Intel Xeon).", "HSE06 single point (8 atoms, 12 k-points): 20 s on 16 vCPUs (Intel Xeon).", "HSE06+SOC single point (8 atoms, 12 k-points): 2.8 min on 16 vCPUs (Intel Xeon).", "Together these used 61 vCPU-minutes."]}}